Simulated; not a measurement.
{"formula": "PtRhTe3", "space_group": "R-3m", "property": "Bader charges", "method": {"name": "r²SCAN+rVV10, with Bader's analysis of the density", "program": "our DFT code", "known_error": "In our tests on over 100 crystals, our DFT code's and VASP's mean charges of an element differed by 0.01 e in the median, and by about 0.3 e at most, in perchlorates, where our DFT code's match a calculation with all the electrons."}, "notes": ["Sites are numbered by element in the order of the structure's list, and are given only where an element's atoms differ by 0.05 e or more.", "A Bader charge is not an oxidation state: in a salt it's usually smaller, and in an alloy it also counts how the atoms share the space.", "Our own script averages the atoms' charges, and gives any maximum of the density on a bond between two like atoms of a non-metal or metalloid to those atoms.", "Electrons between the atoms, as in an electride, count as an atom's unless the density has a maximum there.", "The values leave out spin–orbit coupling."], "values": {"mean_charges_e": {"Pt": -0.38, "Rh": -0.22, "Te": 0.2}, "charges_of_unlike_sites_e": {"Te1": 0.09, "Te2": 0.1, "Te3": 0.4}, "mean_basin_volumes_Å3": {"Pt": 19.6, "Rh": 17.8, "Te": 26.8}}, "structure": {"cell": {"a": 3.945, "c": 52.447}, "sites": [["Pt", "6c", 0, 0, 0.1526], ["Rh", "6c", 0, 0, 0.0511], ["Te", "6c", 0, 0, 0.2566], ["Te", "6c", 0, 0, 0.3583], ["Te", "6c", 0, 0, 0.462]], "relaxed_in": "r²SCAN+rVV10", "starting_structure": "a calculated one, made by putting other elements into a structure from the Materials Project or the Crystallography Open Database and relaxing it with the learned potential PET-OMat"}, "ground_state": {"method": "r²SCAN+rVV10", "program": "our DFT code", "energy_above_hull_meV_per_atom": 30, "magnetic_order": "none"}, "run_times": {"this_property": ["Our DFT code, r²SCAN+rVV10 single point with Bader charges (10 atoms, 400 k-points): 34 s on 4 vCPUs (AMD EPYC)."]}}